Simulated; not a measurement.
{"formula": "V5Mn", "space_group": "Imma", "property": "electric field gradients and quadrupole couplings", "method": {"name": "r²SCAN", "program": "dft", "known_error": "In our tests on 74 crystals, none a known magnet or with a U, 83 quadrupole couplings lay typically 10% from the measured ones, but small ones can be far off, and in four salts with nearly degenerate d orbitals Fe's Mössbauer splittings were mostly 1.6 to 3 times too large."}, "notes": ["The gradients are for atoms at rest. Vzz is the tensor's principal value of largest size. A coupling is the size of eQVzz/h, for the isotope's tabulated quadrupole moment Q (Stone, IAEA, INDC(NDS)-0833, 2021). A site's number counts its element's sites in the structure's order.", "The gradients are those of the magnetic state, whose order, uneven filling of the orbitals or slight distortion can give a site a gradient or an asymmetry that the structure's symmetry forbids. Where it makes a site's atoms differ, the largest is given. An NQR line leaves out the hyperfine field of that order, which would split it.", "The remaining notes are on the crystal's structure and ground state.", "r²SCAN can give a metal moments that are too large, or that the real one lacks, and can choose the wrong order."], "caution": "Some of these results are doubtful; see the notes after them.", "values": {"sites": {"V1": {"Vzz_1e21_V_per_m2": -0.77, "asymmetry": 0.18, "Vzz_axis": "along a", "isotope": "51V", "quadrupole_coupling_size_MHz": 0.966, "highest_NQR_line_MHz": 0.206}, "V2": {"Vzz_1e21_V_per_m2": -1.19, "asymmetry": 0.31, "Vzz_axis": "along a", "isotope": "51V", "quadrupole_coupling_size_MHz": 1.5, "highest_NQR_line_MHz": 0.318}, "V3": {"Vzz_1e21_V_per_m2": 0.43, "asymmetry": 0.9, "Vzz_axis": "along a", "isotope": "51V", "quadrupole_coupling_size_MHz": 0.535, "highest_NQR_line_MHz": 0.105}, "V4": {"Vzz_1e21_V_per_m2": 0.81, "asymmetry": 0.18, "Vzz_axis": "along b", "isotope": "51V", "quadrupole_coupling_size_MHz": 1.02, "highest_NQR_line_MHz": 0.218}, "V5": {"Vzz_1e21_V_per_m2": 0.56, "asymmetry": 0.47, "Vzz_axis": "along b", "isotope": "51V", "quadrupole_coupling_size_MHz": 0.706, "highest_NQR_line_MHz": 0.148}, "Mn": {"Vzz_1e21_V_per_m2": 2.4, "asymmetry": 0.04, "isotope": "55Mn", "quadrupole_coupling_size_MHz": 19.2, "highest_NQR_line_MHz": 5.75}}}, "structure": {"cell": {"a": 2.964, "b": 4.193, "c": 25.143}, "sites": [["V", "4e", 0, 0.25, 0.0407], ["V", "4e", 0, 0.25, 0.2096], ["V", "4e", 0, 0.25, 0.3749], ["V", "4e", 0, 0.25, 0.5422], ["V", "4e", 0, 0.25, 0.7078], ["Mn", "4e", 0, 0.25, 0.8751]], "relaxed_in": "r²SCAN", "starting_structure": "a calculated one from the Alexandria database"}, "ground_state": {"method": "r²SCAN", "program": "dft", "energy_above_hull_meV_per_atom": 13, "magnetic_order": "antiferromagnetic", "kind_of_order_is_decided_in_this_method": false}, "notes_on_the_results": {"notes": ["At V3, a coarser mesh of k-points changes the gradient by 5%.", "By Löwdin's projections, V1's d orbitals hold 4.06 electrons, and dxy + dx²−y² − (dxz + dyz)/2 − dz² is −0.01, with z along the axis of Vzz; V2's d orbitals hold 4.07 electrons, and dxy + dx²−y² − (dxz + dyz)/2 − dz² is −0.01, with z along the axis of Vzz; V4's d orbitals hold 4.03 electrons, and dxy + dx²−y² − (dxz + dyz)/2 − dz² is −0.02, with z along the axis of Vzz. These counts move charge from anions to cations, so they compare only between sites with like neighbours, and to about 0.03 electron. A positive imbalance makes Vzz more positive, but uneven p orbitals, which aren't counted, often outweigh it.", "At Mn, a coarser mesh of k-points may change the gradient by up to a quarter, or by 0.04 × 10²¹ V/m² where it is small.", "Where the asymmetry is near 1, Vzz's sign and axis say little.", "The remaining notes are on the crystal's structure and ground state.", "The magnetic order is undecided, since the lowest states are too close to rank with confidence."]}, "run_times": {"this_property": ["r²SCAN single point with electric field gradients, 2 runs (24 atoms, spin-polarised): 92 s (612 k-points) and 4.3 min (280 k-points) on 16 vCPUs.", "r²SCAN single point (24 atoms, 288 k-points, spin-polarised): 1.7 min on 16 vCPUs (AMD EPYC).", "Together these used 2.0 vCPU-hours."]}}